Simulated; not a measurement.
{"property": "binding of a point defect to a dislocation", "host": "Ge", "host_structure": "diamond-cubic", "dislocation": "90° Shockley partial", "burgers_vector": "1/6⟨112⟩, 2.32 Å long", "line": "⟨110⟩", "glide_plane": "{111}", "form": "glide set, with the single-period reconstruction, which in r²SCAN lies 0.05 eV/Å above the lowest form found", "defect": "Ge vacancy", "series": ["Substitutes for Ge, and its vacancy, at the 90° Shockley partial (single period) in Ge, by defect", "Ge vacancy at the dislocations of Ge, by dislocation", "A vacancy at the 90° Shockley partial (single period) in diamond-cubic elements, by host"], "definition": "The defect's energy in the perfect crystal less that at its best place found at the core, each over the same cell without it, so that a positive value means attraction. The defect is defined by the atoms added and removed, and may take any shape. The main value has the Fermi level at the middle of each method's own gap, and on each side the charge that HSE06 makes stable there, among those found. The cores' own bands keep their filling.", "cell": "A periodic cell of 576 atoms, 16.1 Å long along the line, has two straight dislocations of opposite sign, joined by a ribbon of intrinsic stacking fault. Each lies 20 Å from the nearest other, and the cell was strained to cancel its mean stress, except along the line. One dislocation takes the defect.", "method": "Plane-wave PAW DFT in our DFT code, at 0 K, with no vibrations or spin–orbit coupling. Every run has a cutoff of 330 eV (the middle of its fade, and below the program's default for many elements), with our DFT code's larger frozen core for Ge, and Gaussian smearing of 0.01 eV. r²SCAN relaxed the structures, at its own lattice. The values in HSE06 and a dielectric-dependent r²SCAN hybrid (5.6% exact exchange, which is 1/ε∞ in r²SCAN) are single points on those. Each supercell's energy follows our DFT code's search for lower electronic states, magnetic ones included. The reference is a perfect supercell of 576 atoms with the same length along the line. Forces are under 0.02 eV/Å, at the k-point (¼, ¼, ¼). Charged cells have Kumagai and Oba's correction, with r²SCAN's static permittivity (a mean of 17.7), and the two cells are aligned by the potential at the atoms farthest from the cores. A charge counts only where our own test finds its carriers bound to the defect, and not spread through the cell or along a core. A carrier that only a hybrid's own relaxation would trap is missed.", "search": "At the core the learned potential PET-MAD made 66 relaxations, from unlike sites and from random leaps. At each charge of the main search another learned potential relaxed 46 starts. DFT relaxed 10 structures: the lowest of those and some sites picked for their strain or bonding, and at other charges its own lowest. The perfect crystal was searched likewise, with 5 in DFT.", "known_errors": "This kind of calculation missed its small check against measurements. In Si, r²SCAN binds neutral O 44% and neutral B 90% more strongly than measured, and neutral Au 53% more weakly, though measurements average over sites. A weaker check of sites, mostly against images of nitride alloys, passed with 9 of 10: in eight cases in GaN, AlN and diamond (four from one experiment) r²SCAN puts the solute on the observed side of the core, as its size alone would, and in GaN it picks the dislocation that gathers more Al, but not the one that gathers more Mg. Binding energies in other hosts, and the charge levels, are unchecked. In 15 repeats, a cell with 1.8 times the atoms changed r²SCAN's binding by 0.025 eV (3%) on average, and by up to 0.08 eV (20%) for a charged dopant in GaAs. In 5, a longer line changed it by 0.016 eV (1%) on average. In 29 random cases, two searches from different seeds, one twice as wide and neither with exchanges of atoms, gave main values within 0.05 eV in 25. For a vacancy and an interstitial in SiC they differed by 0.6 and 0.7 eV (19 and 66%). In 6 cases the energy at some charge differed by over 0.1 eV, so the other charges and the levels are less sure. On 67 bindings in 14 semiconductors, r²SCAN in VASP differed by 0.024 eV (2%) on average, and at most by 0.18 eV (43%), for Cu in InP. That leaves out five in which VASP ended in another spin state, and those in which it gave no value. In 58 tests of r²SCAN, PBEsol and RPBE on small cells, these settings gave forces within 0.5% of those at 600 eV with the default cores.", "doubts": ["Some of these results are doubtful; see the notes after them."], "charge": {"at_the_core": -1, "in_the_perfect_crystal": -2}, "binding_energy_eV": {"r²SCAN": 1.93, "HSE06": 2.05, "dielectric-dependent r²SCAN hybrid": 2.02}, "agreement": "All find attraction. They span 0.12 eV, or 6% of their mean size.", "by_charge": {"0": {"r²SCAN at the core": "4 Ge at 2.05–2.44 Å from the defect's middle, 0.0 μB", "r²SCAN in the perfect crystal": "4 Ge at 2.08–2.11 Å from the defect's middle, 0.0 μB", "binding_eV": {"r²SCAN": 1.95, "HSE06": 2.22}}, "−1": {"r²SCAN at the core": "4 Ge at 2.04–2.43 Å from the defect's middle, 1.0 μB", "r²SCAN in the perfect crystal": "4 Ge at 2.06–2.09 Å from the defect's middle, 1.0 μB", "binding_eV": {"r²SCAN": 1.9, "HSE06": 2.09}}, "−2": {"r²SCAN at the core": "4 Ge at 2.03–2.42 Å from the defect's middle, 0.0 μB", "r²SCAN in the perfect crystal": "4 Ge at 2.03–2.04 Å from the defect's middle, 0.0 μB", "binding_eV": {"r²SCAN": 1.75, "HSE06": 1.9}}, "−3": {"r²SCAN at the core": "not calculated", "r²SCAN in the perfect crystal": "4 Ge at 1.99–2.00 Å from the defect's middle, 1.0 μB, and metastable, as freeing carriers to a band gains 0.06 eV"}}, "charge_levels": {"about": "Transitions between the charges that count, in eV above the perfect crystal's valence edge, so with no shallow, hydrogen-like ones. HSE06 has only the charges that r²SCAN makes stable, or nearly so, in or near its gap, at the core or in the crystal. The core's are given only within the window in which the clean core stays neutral, as judged by the clean array's bands and by opening a bond to trap two carriers.", "r²SCAN": {"crystal's_gap": 0.34, "in_the_perfect_crystal": {"0/−1": 0.12, "−1/−2": 0.2}, "window": [0.02, 0.25], "at_the_core": {"0/−1": 0.18}, "binding_eV_with_the_Fermi_level_at_the_window's_ends": [1.95, 1.85]}, "HSE06": {"crystal's_gap": 0.77, "in_the_perfect_crystal": {"0/−1": 0.23, "−1/−2": 0.34, "−2/−3": 0.56}, "window": [0.04, 0.61], "at_the_core": {"0/−1": 0.36, "−1/−2": 0.54}, "binding_eV_with_the_Fermi_level_at_the_window's_ends": [2.22, 1.85]}}, "by_place": {"about": "r²SCAN's binding at each unlike place that it relaxed, with the charge 0 there and in the perfect crystal. A vacancy that hopped has no volume here.", "columns": ["x from the core's middle (Å)", "y", "the clean site's volume (% over the crystal's)", "nearest atoms", "binding (eV)"], "rows": [[1.4, -0.7, null, "4 Ge at 2.05–2.44 Å from the defect's middle", 1.95], [1.4, -0.7, -0.6, "4 Ge at 2.05–2.44 Å from the defect's middle", 1.95], [-1.0, -0.7, 0.8, "4 Ge at 2.07–2.45 Å from the defect's middle", 1.73], [-1.0, -0.7, null, "4 Ge at 2.07–2.45 Å from the defect's middle", 1.73], [10.1, 9.4, 0.1, "4 Ge at 2.07–2.11 Å from the defect's middle", 0.13, "between the dislocations"]]}, "structures_in_r²SCAN": {"about": "Of the main states. Atoms are given in Å from the middle of the defect, with z along the line, and at the core y normal to {111}. The crystal's nearest neighbours are 2.46 Å apart.", "clean_core": {"period_ang": 4.02, "in_8.03_ang_of_line": {"rings_of_3_4_5_or_7_atoms": {"5": 2, "7": 6}, "atoms_without_their_four_usual_neighbours": {}}, "shortest_and_longest_bonds_ang": {"Ge–Ge": [2.4, 2.56]}, "least_and_greatest_bond_angle_deg": [96, 134]}, "at_the_core": {"ang_from_the_core's_middle": 1.6, "side": "the extra half-plane's (compressed)", "clean_site's_Voronoi_volume_percent_over_the_crystal's": -0.6, "clean_site's_neighbours": {"Ge": 4}, "electron's_potential_energy_at_the_clean_site_over_the_far_atoms'_eV": 0.05, "nearest_atoms": "4 Ge at 2.04–2.43 Å from the defect's middle", "ang_off_its_site": 0.0, "host_atoms_that_moved_over_0.3_bonds": 0, "moment_added_to_the_cell_muB": 1.0, "charge_correction_eV": 0.04, "atoms": ["Ge 0.41 0.84 1.81", "Ge 0.56 -1.98 -0.64", "Ge 1.11 0.62 -1.80", "Ge -2.10 0.12 1.22", "Ge -3.18 0.95 -0.86", "Ge 3.14 0.15 1.61", "Ge -1.63 -3.09 -0.68", "Ge 1.51 -3.04 1.42", "Ge 0.52 3.35 1.52", "Ge -2.69 -2.29 1.35", "Ge -2.27 0.01 -3.03", "Ge 0.12 -0.02 -3.93", "Ge 0.62 3.21 -2.43", "Ge -0.08 0.02 4.12", "Ge 3.48 0.13 -2.36", "Ge -0.64 4.19 -0.53", "Ge 0.47 -2.33 3.56", "Ge 1.60 -3.22 -2.48"]}, "in_the_perfect_crystal": {"nearest_atoms": "4 Ge at 2.03–2.04 Å from the defect's middle", "moment_added_to_the_cell_muB": 0.0, "charge_correction_eV": 0.17, "atoms": ["Ge 1.86 0.80 -0.02", "Ge -0.86 0.61 -1.73", "Ge -0.13 -2.03 -0.02", "Ge -0.87 0.62 1.73", "Ge 3.34 0.05 1.90", "Ge 1.07 -3.17 1.90", "Ge -3.31 0.00 -1.96", "Ge -1.10 3.12 -1.96", "Ge -3.31 0.01 1.99", "Ge 3.36 0.05 -1.91", "Ge -1.11 3.13 1.99", "Ge 1.07 -3.19 -1.91", "Ge -0.02 0.01 -3.98", "Ge -0.03 0.02 3.98", "Ge 2.33 3.23 0.00", "Ge -2.27 -3.28 0.00"]}}, "notes_on_the_results": {"doubts": ["Our DFT code warned of gap_may_close in HSE06 and the dielectric-dependent r²SCAN hybrid."]}, "run_times": ["r²SCAN relaxation of the host alone in the dipole's cell, with a search for lower electronic states, in our DFT code (576 atoms): 386 s on 32 vCPUs (AMD EPYC).", "a search of a defect's sites and shapes, with the learned potential PET-MAD, 2 runs (576 atoms): 243 to 287 s each on 16 vCPUs (AMD EPYC, Intel Xeon).", "r²SCAN relaxation of the defect in the dipole's cell, with a search for lower electronic states, in our DFT code, 10 runs (575 atoms): 29 to 60 s each on one H100.", "relaxations with a learned potential, and not DFT, 9 runs (575 atoms): 3 to 11 s each on one shared H100.", "HSE06 single point of the defect in the dipole's cell, with a search for lower electronic states, in our DFT code, 3 runs (575 atoms): 52 to 58 s each on one H100.", "HSE06 single point of the host alone in the dipole's cell, with a search for lower electronic states, in our DFT code (576 atoms): 48 s on one H200.", "r²SCAN relaxation of carriers that the clean core traps, in the dipole's cell, with a search for lower electronic states, in our DFT code, 2 runs (576 atoms): 402 to 1,248 s each on 32 vCPUs (AMD EPYC).", "dielectric-dependent r²SCAN hybrid single point of the defect in the dipole's cell, with a search for lower electronic states, in our DFT code (575 atoms): 64 s on one H100.", "dielectric-dependent r²SCAN hybrid single point of the host alone in the dipole's cell, with a search for lower electronic states, in our DFT code (576 atoms): 57 s on one H200.", "r²SCAN relaxation of the host alone in the perfect supercell, with a search for lower electronic states, in our DFT code (576 atoms): 359 s on 32 vCPUs (AMD EPYC).", "r²SCAN relaxation of the defect in the perfect supercell, with a search for lower electronic states, in our DFT code, 5 runs (575 atoms): 637 to 1,338 s each on 32 vCPUs (AMD EPYC).", "HSE06 single point of the defect in the perfect supercell, with a search for lower electronic states, in our DFT code, 2 runs (575 atoms): 51 to 53 s each on one H100.", "HSE06 single point of the host alone in the perfect supercell, with a search for lower electronic states, in our DFT code (576 atoms): 46 s on one H200.", "HSE06 single point of the defect in the perfect supercell, with a search for lower electronic states, in our DFT code, 2 runs (575 atoms): 54 to 94 s each on one H200.", "dielectric-dependent r²SCAN hybrid single point of the defect in the perfect supercell, with a search for lower electronic states, in our DFT code (575 atoms): 75 s on one H100.", "dielectric-dependent r²SCAN hybrid single point of the host alone in the perfect supercell, with a search for lower electronic states, in our DFT code (576 atoms): 62 s on one H200."]}